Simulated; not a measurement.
{"formula": "Nb6Cr5Al", "space_group": "Immm", "property": "relaxed structure and formation energy", "method": {"name": "r²SCAN", "program": "dft", "known_error": "On magnetic metals in our tests, it missed measured formation enthalpies by 0.08 eV per atom and volumes by 2% on average. Its competing phases and elements may have used any of our builds. Put on one zero, their energies agreed within 0.13 meV per atom in nine of ten, but about one magnetic run in fifty ended in another state."}, "notes": ["A learned potential took the relaxation's first steps, and DFT finished it. No distortion of lower symmetry was looked for, except any that an order of spins or orbitals brings, so the crystal may be unstable against one.", "The hull is built from a list of measured and predicted phases of these elements, in the same method. Most of those were relaxed by a learned potential and then loosely by DFT, which in a few left the potential's cell as it was.", "In our tests the cohesive energies of 22 transition metals missed by 0.4 eV per atom on average, and a compound carries its elements' errors in proportion.", "The states at the Fermi level are averaged over about 0.1 eV.", "A label such as Nb1 counts that element's sites, in the structure's order.", "The formation energy is relative to bcc Nb, antiferromagnetic bcc Cr and fcc Al.", "Our list of phases has no other structure of this formula, so none was compared.", "r²SCAN puts the magnetic metals Cr, Fe and Co too low in energy beside many of their compounds, so one that has been made can seem unstable, most of all where that element is among its competing phases. In our tests, the formation energies of CoSb, Co₂P, Zr₂Co, HfCo₂, FeGe, FeSi and Cr₃Si lay about 0.1 to 0.2 eV per atom above measured ones, but those of Pt's alloys with Cr or Fe (CrPt₃, FePt, FePt₃ and Fe₃Pt) lay about as far below."], "caution": "Some of these results are doubtful; see the notes after them.", "values": {"formation_energy_eV_per_atom": 0.103, "energy_above_hull_meV_per_atom": 190, "cohesive_energy_eV_per_atom": 4.87, "band_gap_eV": 0.0, "states_at_fermi_level_per_eV_per_atom": 0.78, "unenhanced_sommerfeld_coefficient_mJ_per_K2_per_mol_of_atoms": 1.84, "density_g_per_cm3": 7.73, "volume_Å3_per_atom": 15.11, "magnetic_order": "ferromagnetic", "kind_of_order_is_decided_in_this_method": false, "net_moment_μB_per_formula_unit": 1.62, "dimensions_of_bonding": 3, "is_polar": false, "nearest_neighbours_Å": {"Nb–Cr": 2.65, "Nb–Al": 2.74}, "neighbours": {"Nb1": "6 Cr (2 at 2.65 and 4 at 2.68 Å), 2 Al at 2.74 Å and 6 Nb (1 at 2.98, 4 at 3.14 and 1 at 3.28 Å)", "Nb2": "7 Cr at 2.66 to 2.72 Å, 1 Al at 2.75 Å and 6 Nb at 3.05 to 3.19 Å", "Cr1": "8 Nb (4 at 2.65 and 4 at 2.72 Å), 4 Cr at 3.13 Å and 2 Al at 3.13 Å", "Cr2": "8 Nb (2 at 2.66 and 6 at 2.68 Å) and 6 Cr (4 at 3.13 and 2 at 3.15 Å)", "Cr3": "8 Nb (2 at 2.68, 4 at 2.71 and 2 at 2.72 Å), 2 Al at 3.05 Å and 4 Cr (2 at 3.13 and 2 at 3.15 Å)", "Al": "8 Nb (4 at 2.74 and 4 at 2.75 Å) and 6 Cr (4 at 3.05 and 2 at 3.13 Å)"}, "lowest_mixture_of_other_formulas": [{"formula": "Cr", "share_of_atoms": 0.417}, {"formula": "Nb", "share_of_atoms": 0.333}, {"formula": "Nb2Al", "space_group": "P4_2/mnm", "share_of_atoms": 0.25, "formation_energy_eV_per_atom": -0.349, "structure_is_from": "the Materials Project"}], "energy_above_that_mixture_meV_per_atom": 190}, "structure": {"cell": {"a": 4.384, "b": 6.26, "c": 13.213}, "sites": [["Nb", "4g", 0, 0.238, 0], ["Nb", "8l", 0, 0.2546, 0.3302], ["Cr", "2b", 0, 0.5, 0.5], ["Cr", "4i", 0, 0, 0.1689], ["Cr", "4j", 0.5, 0, 0.3399], ["Al", "2c", 0.5, 0.5, 0]], "relaxed_in": "r²SCAN", "before_relaxation": {"source": "a guess, made by putting other elements into a known structure and scaling its cell", "space_group": "Immm", "cell": {"a": 4.357, "b": 6.216, "c": 13.133}, "sites": [["Nb", "4g", 0, 0.241, 0], ["Nb", "8l", 0, 0.2533, 0.3315], ["Cr", "2b", 0, 0.5, 0.5], ["Cr", "4i", 0, 0, 0.1686], ["Cr", "4j", 0.5, 0, 0.3398], ["Al", "2c", 0.5, 0.5, 0]]}}, "notes_on_the_results": {"notes": ["The magnetic order is undecided, since the lowest states are too close to rank with confidence. DFT often gives a metal weak moments that the real one lacks, so this one's may not be real."]}, "run_times": {"relaxation_and_ground_state": ["The learned potential PET-OMat, first guess at the structure, which DFT may not use (12 atoms): 11 s on 4 vCPUs (AMD EPYC).", "r²SCAN single point, 18 runs (12 atoms): from 12 s (200 k-points, light settings) to 69 s (200 k-points, spin-polarised, light settings) on 4 vCPUs (AMD EPYC), summing to 11 min.", "r²SCAN single point, 11 runs (spin-polarised): from 10 s (12 atoms, 240 k-points, light settings) to 37 s (24 atoms, 120 k-points, light settings) on 16 vCPUs (AMD EPYC), summing to 3.6 min.", "r²SCAN relaxation, 8 runs: from 10 s (12 atoms, 192 k-points, 5 steps) to 55 s (24 atoms, 96 k-points, spin-polarised, 5 steps) on 16 vCPUs (AMD EPYC), summing to 4.0 min.", "r²SCAN single point, 9 runs (24 atoms, spin-polarised, light settings): from 90 s (120 k-points) to 4.7 min (96 k-points) on 16 vCPUs (AMD EPYC), summing to 23 min.", "r²SCAN single point (12 atoms, 160 k-points, spin-polarised, light settings): 61 s on 4 vCPUs (AMD EPYC).", "r²SCAN single point with band energies (12 atoms, 480 k-points, bands at 220 k-points, spin-polarised): 29 s on 16 vCPUs (AMD EPYC).", "Together these used 9.1 vCPU-hours."]}}